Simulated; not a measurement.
{"formula": "Mg3Ag2Al", "space_group": "Fd-3m", "property": "electric field gradients and quadrupole couplings", "method": {"name": "r²SCAN", "program": "dft", "known_error": "In our tests on 74 crystals, 83 quadrupole couplings of various elements lay typically 10% from the measured ones, and within 25% four times in five, though small ones can be far off."}, "notes": ["The gradients are for atoms at rest. Vzz is the tensor's principal value of largest size. A coupling is the size of eQVzz/h, for the isotope's tabulated quadrupole moment Q (Stone, IAEA, INDC(NDS)-0833, 2021)."], "caution": "Some of these results are doubtful; see the notes after them.", "structure": {"origin_choice": 2, "cell": {"a": 12.212}, "sites": [["Mg", "48f", 0.4279, 0.125, 0.125], ["Ag", "32e", 0.2134, 0.2134, 0.2134], ["Al", "16c", 0, 0, 0]], "relaxed_in": "r²SCAN", "starting_structure": "a guess, made by putting other elements into another crystal's structure, and relaxing or resizing it with learned potentials"}, "values": {"sites": {"Mg": {"Vzz_1e21_V_per_m2": -1.23, "asymmetry": 0.27, "isotope": "25Mg", "quadrupole_coupling_size_MHz": 5.9, "highest_NQR_line_MHz": 1.74}, "Ag": {"Vzz_1e21_V_per_m2": 0.31, "asymmetry": 0.0}, "Al": {"Vzz_1e21_V_per_m2": -2.06, "asymmetry": 0.0, "Vzz_axis": "along ⟨111⟩", "isotope": "27Al", "quadrupole_coupling_size_MHz": 7.3, "highest_NQR_line_MHz": 2.19}}}, "ground_state": {"method": "r²SCAN", "program": "dft", "energy_above_hull_meV_per_atom": 0, "magnetic_order": "none"}, "notes_on_the_results": {"notes": ["Among the atoms of Al, Vzz lies along 4 different directions.", "By Löwdin's projections, Al's p orbital along the axis of Vzz holds 1.14 electrons, and the two across it 1.11 each on average. These counts move charge from anions to cations, so they compare only between sites with like neighbours, and to about 0.03 electron. In our tests an imbalance of under 0.2 electron followed the gradient poorly.", "At Mg and Ag, a coarser mesh of k-points may change the gradient by up to a quarter, or by 0.04 × 10²¹ V/m² where it is small.", "The remaining notes are on the crystal's structure and ground state.", "Learned potentials relaxed some other structures of this formula and put them higher, and DFT didn't calculate them, so one may still be lower."]}, "run_times": {"this_property": ["r²SCAN single point with electric field gradients (24 atoms, 432 k-points): 8 s on 16 vCPUs (AMD EPYC).", "r²SCAN single point with electric field gradients (24 atoms, 6×6×6 k-mesh): 23 s on 4 vCPUs (Intel Xeon).", "r²SCAN single point (24 atoms, 6×6×6 k-mesh): 48 s on 4 vCPUs (Intel Xeon).", "Together these used 6.9 vCPU-minutes."]}}